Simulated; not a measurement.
{"formula": "K2TeI2Cl4", "space_group": "I4/m", "property": "orbital make-up of the electronic states", "method": {"name": "r²SCAN+rVV10, with Löwdin's projections of the states", "program": "our DFT code", "known_error": "In our tests on 61 crystals, our DFT code and VASP agreed within 0.05 eV on a centre and 1 point on a share nine times in ten, but another choice of orbitals often changes a share by 10 to 60% of itself, and typically moves a centre by 0.1 eV, or by 0.3 for an early metal's d and 0.7 for a metal's p."}, "notes": ["Our DFT code projects the states on free atoms' orbitals, made orthogonal by Löwdin's method, and our own script averages over energy, so counts and shares are approximate.", "A shell's centre is the mean energy of the middle 80% of its filled states, over all its element's atoms, and its marks are the means around their 10% and 90% points. Its count includes its share of the bonds, so a formally empty shell has one too.", "Energies are from the valence-band top, and states are counted down to −17 eV. A shell may have gaps between its marks, so its centre is a mean and needn't be a level. Weight in a distant band can pull a mark far out, and the centre too.", "The shares of the highest filled and the lowest empty state are means over any states that are degenerate with them. Those within 0.3 eV can differ, since a flatter band nearby can outweigh that state.", "The rest of the states lies in shells that aren't named, such as most elements' outer s, or in no orbital, as between the atoms. Most metals' empty p shells aren't projected on, so their neighbours' counts and shares take in part of that weight.", "These states are calculated without spin–orbit coupling, which would split I 5p and Te 5p.", "The remaining notes are on the crystal's structure and ground state.", "The gap of a halide in r²SCAN+rVV10 is typically 25 to 35% too narrow, by our tests.", "With spin–orbit coupling a gap in r²SCAN+rVV10 is usually too narrow, so it needn't be nearer the real one than the gap without."], "structure": {"cell": {"a": 7.403, "c": 10.808}, "sites": [["K", "4d", 0, 0.5, 0.25], ["Te", "2a", 0, 0, 0], ["I", "4e", 0, 0, 0.2718], ["Cl", "8h", 0.157, 0.3069, 0]], "relaxed_in": "r²SCAN+rVV10", "starting_structure": "a calculated one, made by putting other elements into a structure from the Materials Project or the Crystallography Open Database and relaxing it with the learned potential PET-OMat"}, "values": {"filled_shells": {"K 3p": {"electrons_per_atom": 6.0, "centre_eV": -12.79, "lower_mark_eV": -12.9, "upper_mark_eV": -12.7}, "Te 5s": {"electrons_per_atom": 2.0, "centre_eV": -10.98, "lower_mark_eV": -15.8, "upper_mark_eV": -1.4}, "Te 5p": {"electrons_per_atom": 2.8, "centre_eV": null, "lower_mark_eV": null, "upper_mark_eV": -3.9}, "I 5p": {"electrons_per_atom": 5.3, "centre_eV": -1.39, "lower_mark_eV": -3.4, "upper_mark_eV": -0.7}, "Cl 3p": {"electrons_per_atom": 5.5, "centre_eV": -2.45, "lower_mark_eV": -4.5, "upper_mark_eV": -1.3}}, "shares_within_0.3_eV_of_the_valence_band_top_percent": {"I 5p": 49, "Cl 3p": 36, "Te 5s": 14, "the rest": 1}, "shares_within_0.3_eV_of_the_conduction_band_bottom_percent": {"Te 5p": 46, "I 5p": 40, "Cl 3p": 7, "the rest": 7}, "shares_of_the_highest_filled_state_percent": {"I 5p": 47, "Cl 3p": 38, "Te 5s": 14}, "shares_of_the_lowest_empty_state_percent": {"Te 5p": 48, "I 5p": 35, "Cl 3p": 9, "the rest": 8}}, "ground_state": {"method": "r²SCAN+rVV10", "program": "our DFT code", "energy_above_hull_meV_per_atom": 20, "magnetic_order": "none"}, "notes_on_the_results": {"notes": ["Part of Te 5p lies far down, among the s bands, which pull its lower mark down to −13.3 eV, and can pull its centre too, which comes out at −5.49 eV, so neither is given as a value.", "The highest energy at which K 3p holds most of the states is −12.70 eV, and the next band begins 0.35 eV above that."]}, "run_times": {"this_property": ["Our DFT code, r²SCAN+rVV10 single point with density of states (9 atoms, 5×5×5 k-mesh, 10×10×10 k-mesh for the density of states): 36 s on 16 vCPUs (Intel Xeon)."]}}